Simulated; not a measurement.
{"title": "Dissociative adsorption, on W(110), with half a layer of O in threefold hollows (2×1): MeOH dissociates at a bond to H", "sort": "dissociative adsorption", "process": "Steps of this sort occur in chemical vapour and atomic layer deposition. These molecules and this surface are one of many combinations that were calculated for comparison, and need not be a working process.", "equation": "MeOH → OMe* + H*", "notation": "A star marks what is bound to the surface.", "surface": "W(110), with half a layer of O in threefold hollows (2×1)", "molecules": ["MeOH, methanol"], "series": [{"series": "on several surfaces: MeOH dissociates at a bond to H", "what_changes": "the surface", "here": "W(110), with half a layer of O in threefold hollows (2×1)"}, {"series": "on W(110), with half a layer of O in threefold hollows (2×1): HY dissociates at a bond to H", "what_changes": "the molecule HY", "here": "MeOH"}], "method": {"slab": "The slab was cut from the bulk crystal, with 4 atomic layers. The lowest 2 are held at the bulk's places. The cell has r²SCAN+rVV10's own lattice constants. For this record DFT relaxed all but the 32 held atoms of the slab's 72 (W₆₄O₈), in a periodic cell of 10.95 by 10.95 Å at 109° (1.13 nm²) that is 25 Å high.", "dft": "Plane-wave PAW DFT in our DFT code, with a cutoff of 540 eV (around which the plane waves fade out), a 3×3 mesh of k-points centred on Γ, Gaussian smearing of 0.2 eV and a dipole correction. Each gas is one molecule in a box, at the same cutoff. Structures were converged on r²SCAN+rVV10's own forces, to 0.03 eV/Å unless a doubt says otherwise, by our optimiser, in which a learned potential only chooses the next point. Each energy is then a single point with a search for lower electronic states, magnetic ones included. The values in rev-vdW-DF2 and RPBE are such single points on r²SCAN+rVV10's structures, and not those methods' own minima or saddles. RPBE has no dispersion term, so can put a state that dispersion binds, as it does a large adsorbed molecule, far too high.", "search": "Paths were searched with the potential PET-MAD (PET-MAD-S 1.6, learned from r²SCAN without spin), with D3(BJ) added. From 8 choices of reacting atoms it relaxed 210 poses with the bonds half made, tried to climb from 32 of them to saddles, and drove the bonds from 20 other starts, and found 52 paths, repeats included. The choices were of these sorts: with the molecule's H brought to an O atom bonded to three W, and its O to a W atom bonded to one O and ten W; with the molecule's H brought to an O atom bonded to three W, and its O to a W atom bonded to two O and ten W; over one W atom; with the molecule's H brought to a W atom bonded to one O and ten W, and its O to a W atom bonded to one O and ten W; with the molecule's H brought to a W atom bonded to two O and ten W, and its O to a W atom bonded to one O and ten W; with the molecule's H brought to a W atom bonded to one O and ten W, and its O to a W atom bonded to two O and ten W. A second learned potential made 176 further searches for saddles and relaxed 200 poses of the adsorbed gas. 10 of the lowest paths were then tried in DFT. The record gives one that runs downhill from the gas if there is one, and otherwise the lowest, preferring those without side reactions. Each saddle has a negative curvature in DFT, and was followed down on both sides. A lower path, or another reaction altogether, may exist. Any barrier between the gas and the path's start wasn't searched for in DFT.", "zero_point_terms": "They are harmonic, from the vibrations of 10 atoms at and around the reacting bonds, with all the others held. Each is for r²SCAN+rVV10's own states, and needn't suit a method whose value is between others.", "warnings": "The optimiser's points go through the program's interface for dynamics, which can warn of a trajectory's energy whenever the search jumps to an unrelated structure. A real change of electronic state at a given structure shows against its single point, and is then listed as a doubt."}, "known_errors": ["This sort of step missed our check against measurements. Against 10 barriers from the gas to the dissociation of H₂, CH₄ and NH₃ on elemental metals, derived from experiments, r²SCAN+rVV10 was off by 0.34 eV on average (55% of their mean size), and too low in 9. Of 24 differences over 0.3 eV between those cases, r²SCAN+rVV10 had the right sign in 24, and was off by 0.26 eV (35%) on average. Most of the references are for a rigid face, where ours relaxes. That of H₂ on Ru is on the way in from the gas, where ours is a later saddle. No precursor was checked.", "In 97 random steps of this kind, searched with one potential, a second search with twice the tries found a path more than 0.1 eV lower, or one with no barrier, in 16, where barriers averaged 0.9 eV. Three slower ones hadn't ended, and neither search can find a mechanism that wasn't among its routes.", "On our structures, mostly of non-metals, VASP's single points repeated 133 of r²SCAN+rVV10's barriers to 0.008 eV on average (1% of their mean size), and 159 reaction energies to 0.012 eV (1%). A finer k-mesh moved such values by under 0.01 eV on average (under 1%), and by 0.17 eV at most.", "Energies are electronic ones, extrapolated to no smearing, with no zero-point, thermal or entropy terms and no spin–orbit coupling. They hold for this slab and coverage, and the slab's size wasn't varied for this case."], "reacting_bonds": {"site_and_mechanism": "with the molecule's H brought to an O atom bonded to three W, and its O to a W atom bonded to one O and ten W", "bonds_to_break": ["H78–O74"], "pairs_that_the_search_drew_together": ["H78–O72", "O74–W60"]}, "outcome": "One saddle was found on the path.", "values": [{"quantity": "barrier", "definition": "The energy of the saddle less that of the path's start.", "eV": {"r²SCAN+rVV10": 0.4, "rev-vdW-DF2": 0.34, "RPBE": 0.35}, "agreement": "The slab's 2 methods with dispersion span 0.06 eV, or 15% of r²SCAN+rVV10's value.", "zero_point_term_to_add_eV": {"r²SCAN+rVV10": -0.14}}, {"quantity": "saddle's energy from the gas", "definition": "The energy of the saddle less that of the reactants apart. It's negative where the saddle lies below the gas's level.", "eV": {"r²SCAN+rVV10": -0.54, "rev-vdW-DF2": -0.47, "RPBE": 0.26}, "agreement": "The slab's 2 methods with dispersion agree on the sign, and span 0.07 eV, or 13% of r²SCAN+rVV10's value. RPBE, without dispersion, has the opposite sign to r²SCAN+rVV10.", "zero_point_term_to_add_eV": {"r²SCAN+rVV10": -0.07}}, {"quantity": "reverse barrier", "definition": "The energy of the saddle less that of the path's end.", "eV": {"r²SCAN+rVV10": 0.18, "rev-vdW-DF2": 0.18, "RPBE": 0.22}, "agreement": "The slab's 2 methods with dispersion span 0.00 eV, or 0% of r²SCAN+rVV10's value.", "zero_point_term_to_add_eV": {"r²SCAN+rVV10": -0.11}}, {"quantity": "adsorption energy", "definition": "The energy of the path's start less that of the reactants apart. It's negative where the gas binds, before it reacts. Only places near the reacting sites were searched.", "eV": {"r²SCAN+rVV10": -0.94, "rev-vdW-DF2": -0.81, "RPBE": -0.09}, "agreement": "The slab's 2 methods with dispersion agree on the sign, and span 0.13 eV, or 14% of r²SCAN+rVV10's value. RPBE, without dispersion, has the same sign as r²SCAN+rVV10.", "zero_point_term_to_add_eV": {"r²SCAN+rVV10": 0.08}}, {"quantity": "reaction energy", "definition": "The energy of the path's end less that of the reactants apart. It's negative where the step releases energy. The product is the minimum in which this path ends, and may not be the lowest.", "eV": {"r²SCAN+rVV10": -0.73, "rev-vdW-DF2": -0.65, "RPBE": 0.04}, "agreement": "The slab's 2 methods with dispersion agree on the sign, and span 0.08 eV, or 11% of r²SCAN+rVV10's value. RPBE, without dispersion, has the opposite sign to r²SCAN+rVV10.", "zero_point_term_to_add_eV": {"r²SCAN+rVV10": 0.04}}, {"quantity": "reaction energy to the lowest product found", "definition": "The same equation's energy, to the lowest product of a separate search over sites and conformers, which a learned potential proposed and DFT relaxed. No path to that product was calculated. This case's series take this value. Its route or site, before it relaxed: over one W atom. In it O74 is bonded to C73, W50, W62 and W51; H78 is bonded to W51 and W52.", "eV": {"r²SCAN+rVV10": -2.22, "rev-vdW-DF2": -1.96, "RPBE": -1.01}, "agreement": "The slab's 2 methods with dispersion agree on the sign, and span 0.26 eV, or 12% of r²SCAN+rVV10's value. RPBE, without dispersion, has the same sign as r²SCAN+rVV10."}], "rate_constants": {"about": "log₁₀ of rates in s⁻¹ over one saddle at one site, by harmonic transition-state theory. Each takes its method's energies, and r²SCAN+rVV10's quantum vibrations of the atoms that the zero-point terms cover, with those under 50 cm⁻¹ raised to that. The spread is that of the methods with dispersion. It isn't the whole error, since tunnelling, other paths, anharmonic motion and the other atoms' entropy are left out. None is given where a barrier is too low for the theory, or from a molecule that the method binds by under 3kT. They haven't been checked against measurements, and aren't rates of growth or etching.", "tables": [{"of": "From the path's start over the saddle. The molecule can desorb instead, so this doesn't rank gases by how readily they react.", "rates": [{"celsius": 100, "log10_per_second": {"r²SCAN+rVV10": 9.3, "rev-vdW-DF2": 10.1, "RPBE": null}, "spread_in_decades": 0.8}, {"celsius": 200, "log10_per_second": {"r²SCAN+rVV10": 10.1, "rev-vdW-DF2": 10.7, "RPBE": null}, "spread_in_decades": 0.6}, {"celsius": 300, "log10_per_second": {"r²SCAN+rVV10": 10.6, "rev-vdW-DF2": 11.1, "RPBE": null}, "spread_in_decades": 0.5}, {"celsius": 400, "log10_per_second": {"r²SCAN+rVV10": 11.0, "rev-vdW-DF2": 11.4, "RPBE": null}, "spread_in_decades": 0.4}]}, {"of": "Backwards from the path's end over the saddle.", "rates": [{"celsius": 100, "log10_per_second": {"r²SCAN+rVV10": 11.4, "rev-vdW-DF2": 11.4, "RPBE": 10.9}, "spread_in_decades": 0.0}, {"celsius": 200, "log10_per_second": {"r²SCAN+rVV10": 11.7, "rev-vdW-DF2": 11.7, "RPBE": 11.3}, "spread_in_decades": 0.0}, {"celsius": 300, "log10_per_second": {"r²SCAN+rVV10": 11.8, "rev-vdW-DF2": 11.8, "RPBE": 11.5}, "spread_in_decades": 0.0}, {"celsius": 400, "log10_per_second": {"r²SCAN+rVV10": 12.0, "rev-vdW-DF2": 12.0, "RPBE": 11.7}, "spread_in_decades": 0.0}]}]}, "states": {"about": "All of these are r²SCAN+rVV10's, unless a key names another method. An atom's number is its place in the cell, and a bonded neighbour is any atom within about 1.3 times the sum of the covalent radii, which at a saddle can be a mere contact. Energies count from the surface before the step, with any arriving gas far away. An imaginary wavenumber is from DFT's curvature along a direction that the optimiser's model gave, so its size is a lower limit. Stiff vibrations are the harmonic ones above 1300 cm⁻¹, of the atoms around the reacting bonds alone. Where a molecule has no bound empty level, its LUMO is a state of its box. A d band's centre is taken from 10 eV below the Fermi level to 5 eV above. The dipole is the whole cell's, and is positive where its positive end is on top.", "in_order": [{"state": "the surface before the step", "is": "a minimum", "bonded_neighbours_Å": {"W60": "O72 2.04, 10 W at 2.63 to 3.20", "O72": "W60 2.04, W64 2.05, W61 2.07"}, "bader_charges_e": {"W60": 0.38, "O72": -1.14}, "work_function_eV": 5.13, "d_band_centres_from_the_fermi_level_eV": {"W60": -0.55}, "dipole_e_Å": 0.0}, {"state": "the arriving gas", "is": "a molecule of CH₄O", "lengths_Å": {"H78–O74": 0.96}, "stiff_vibrations_per_cm": [1376, 1474, 1495, 1508, 2990, 3036, 3114, 3831], "bonded_neighbours_Å": {"O74": "H78 0.96, C73 1.42", "H78": "O74 0.96"}, "bader_charges_e": {"O74": -1.11, "H78": 0.56}, "homo_lumo_gap_eV": {"r²SCAN+rVV10": 6.43}}, {"state": "the path's start", "is": "a minimum", "energy_eV": -0.94, "lengths_Å": {"H78–O74": 0.97, "H78–O72": 1.86, "O74–W60": 2.26}, "stiff_vibrations_per_cm": [1333, 1463, 1489, 1494, 3023, 3108, 3155, 3569], "bonded_neighbours_Å": {"W60": "O72 2.16, O74 2.26, 10 W at 2.62 to 3.27", "O72": "W61 2.02, W64 2.03, W60 2.16", "O74": "H78 0.97, C73 1.44, W60 2.26", "H78": "O74 0.97"}, "bader_charges_e": {"W60": 0.54, "O72": -1.18, "O74": -1.17, "H78": 0.63, "sum over the atoms from the gas": 0.06}, "work_function_eV": 4.3, "dipole_e_Å": 0.51}, {"state": "the saddle", "is": "a saddle", "energy_eV": -0.54, "lengths_Å": {"H78–O74": 1.18, "H78–O72": 1.22, "O74–W60": 2.07}, "imaginary_wavenumber_per_cm": 843, "stiff_vibrations_per_cm": [1467, 1485, 1489, 1642, 3010, 3092, 3111], "bonded_neighbours_Å": {"W60": "O74 2.07, 10 W at 2.55 to 3.31", "O72": "H78 1.22, W64 2.02, W61 2.02", "O74": "H78 1.18, C73 1.43, W60 2.07", "H78": "O74 1.18, O72 1.22"}, "bader_charges_e": {"W60": 0.41, "O72": -1.18, "O74": -1.2, "H78": 0.64, "sum over the atoms from the gas": 0.05}, "work_function_eV": 4.6, "dipole_e_Å": 0.32, "other_bonds_since_the_reactants": "W60–O72 parted"}, {"state": "the path's end", "is": "a minimum", "energy_eV": -0.73, "lengths_Å": {"H78–O74": 1.68, "H78–O72": 0.99, "O74–W60": 1.95}, "stiff_vibrations_per_cm": [1461, 1479, 1489, 2993, 3070, 3086, 3228], "bonded_neighbours_Å": {"W60": "O74 1.95, 10 W at 2.56 to 3.31", "O72": "H78 0.99, W64 2.08, W61 2.11", "O74": "C73 1.42, W60 1.95", "H78": "O72 0.99"}, "bader_charges_e": {"W60": 0.5, "O72": -1.21, "O74": -1.16, "H78": 0.63, "sum over the atoms from the gas": 0.08}, "work_function_eV": 4.65, "dipole_e_Å": 0.29, "other_bonds_since_the_reactants": "W60–O72 parted"}]}, "structures": {"about": "Positions in Å of the reacting groups and the atoms that hold them, with the vacuum along +z. The slab is periodic in its plane, so two bonded atoms may be printed a cell apart. The minima and saddles are r²SCAN+rVV10's.", "the path's start": "W60 -1.05 2.61 12.79; W61 0.94 5.15 12.69; W64 1.84 2.56 12.71; O72 0.54 3.57 13.89; C73 -1.58 1.31 15.90; O74 -1.28 2.41 15.03; H75 -0.85 0.50 15.76; H76 -1.56 1.66 16.93; H77 -2.58 0.96 15.66; H78 -0.45 2.85 15.29", "the saddle": "W60 -1.10 2.60 12.72; W61 0.97 5.18 12.74; W64 1.87 2.61 12.75; O72 1.05 3.77 14.18; C73 -1.23 1.81 15.85; O74 -0.94 2.70 14.77; H75 -0.51 0.99 15.85; H76 -1.16 2.36 16.79; H77 -2.24 1.42 15.72; H78 0.09 3.28 14.75", "the path's end": "W60 -1.10 2.59 12.75; W61 0.96 5.18 12.71; W64 1.87 2.62 12.76; O72 1.29 3.87 14.33; C73 -1.38 1.89 15.79; O74 -0.95 2.68 14.69; H75 -0.73 1.01 15.88; H76 -1.31 2.49 16.70; H77 -2.41 1.56 15.65; H78 0.47 3.57 14.79"}, "run_times": ["search for the step's paths with the learned potential PET-MAD and D3(BJ) (78 atoms): 1,363 s on 16 vCPUs (AMD EPYC).", "first guesses at the step's saddles with the learned potential PET-MAD and D3(BJ) (78 atoms): 280 s on 16 vCPUs (Intel Xeon).", "searches for saddles and their ends with a learned potential, and not DFT, 3 runs (78 atoms): 21 to 39 s each on one shared H100.", "turning groups about their bonds, with no energies: 4 s on 4 vCPUs (Intel Xeon).", "relaxations with a learned potential, and not DFT, 2 runs (78 atoms): 14 to 22 s each on one shared H100.", "checks of the proposed structures with the learned potential PET-MAD and D3(BJ), 2 runs (78 atoms): 17 to 121 s each on 8 vCPUs (AMD EPYC, Intel Xeon).", "r²SCAN+rVV10 relaxation in our DFT code, with the learned potential PET-MAD choosing the steps, 9 runs (72 to 78 atoms): 149 to 738 s each on 16 vCPUs (AMD EPYC, Intel Xeon).", "r²SCAN+rVV10 single point in our DFT code, with a search for lower electronic states, 12 runs (72 to 78 atoms): 578 to 2,693 s each on 16 vCPUs (AMD EPYC, Intel Xeon, Intel Xeon 6975P-C).", "r²SCAN+rVV10 relaxation of a molecule in our DFT code, with the learned potential PET-MAD choosing the steps (6 atoms): 16 s on 8 vCPUs (AMD EPYC).", "r²SCAN+rVV10 single point of a molecule in our DFT code, with a search for lower electronic states (6 atoms): 18 s on 8 vCPUs (AMD EPYC).", "r²SCAN+rVV10 search for saddles and their ends in our DFT code, with the learned potential PET-MAD choosing the steps (78 atoms): 7,192 s on 16 vCPUs (Intel Xeon).", "search for the lowest product with the learned potential PET-MAD and D3(BJ) (78 atoms): 231 s on 16 vCPUs (AMD EPYC).", "rev-vdW-DF2 single point in our DFT code, with a search for lower electronic states, 2 runs (72 to 78 atoms): 497 to 649 s each on 16 vCPUs (AMD EPYC 9755, Intel Xeon).", "RPBE single point in our DFT code, with a search for lower electronic states, 2 runs (72 to 78 atoms): 303 to 312 s each on 16 vCPUs (AMD EPYC, Intel Xeon).", "rev-vdW-DF2 single point of a molecule in our DFT code, with a search for lower electronic states (6 atoms): 13 s on 8 vCPUs (AMD EPYC).", "RPBE single point of a molecule in our DFT code, with a search for lower electronic states (6 atoms): 7 s on 8 vCPUs (AMD EPYC).", "rev-vdW-DF2 single points on 3 structures in our DFT code, with a search for lower electronic states (78 atoms): 1,809 s on 16 vCPUs (AMD EPYC 9755).", "RPBE single points on 3 structures in our DFT code, with a search for lower electronic states (78 atoms): 1,208 s on 16 vCPUs (Intel Xeon).", "r²SCAN+rVV10 force constants by finite differences in our DFT code, 4 runs (72 to 78 atoms): 951 to 7,224 s each on 16 vCPUs (AMD EPYC, AMD EPYC 9755, Intel Xeon).", "r²SCAN+rVV10 force constants by finite differences in our DFT code (6 atoms): 66 s on 8 vCPUs (AMD EPYC)."]}